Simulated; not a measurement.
{"formula": "CsNaCoBr4", "space_group": "P2_1/m", "property": "refractive index and optical absorption", "method": {"name": "r²SCAN+U+rVV10 by independent particles, moved to HSE06's gap, without excitons, local fields, phonons or spin–orbit coupling", "program": "dft", "known_error": "We have no test on magnets, and in our tests on 54 other crystals with direct gaps over 1.2 eV, it missed the refractive index measured below the gap by 3% on average."}, "notes": ["In a magnet one shift for all transitions is crude, and those within an ion's own shell, which colour many such crystals, are missing.", "The onsets share the error of HSE06's gap. In our tests on 44 magnetic insulators of 3d metals, HSE06 missed the measured gap, mostly an edge of absorption, by 0.7 eV on average, and was usually too wide.", "The remaining notes are on the crystal's structure and ground state.", "In our tests on five chlorides and bromides, the gap in r²SCAN with a U was up to 1.5 eV too narrow.", "r²SCAN+U+rVV10 can choose the wrong magnetic order, or give one to a crystal that really has none."], "values": {"refractive_index_at_long_wavelengths": 1.73, "electronic_permittivity": 3.01, "refractive_index_at_589_nm": 1.77, "refractive_index_at_589_nm_by_polarisation": {"along b": 1.76, "at 4° from a": 1.76, "nearly perpendicular to the ab plane": 1.78}, "birefringence_at_long_wavelengths": 0.016, "birefringence_at_589_nm": 0.016, "abbe_number": 31, "onset_of_direct_absorption_at_1_per_μm_eV": 4.3, "onset_above_band_gap_eV": 0.1, "onset_of_direct_absorption_at_10_per_μm_eV": 4.52, "direct_absorption_at_589_nm_per_μm": 0, "efficiency_of_an_ideal_solar_cell_0.5_μm_thick_by_direct_absorption_percent": 0.0}, "structure": {"cell": {"a": 6.792, "b": 7.395, "c": 9.618, "beta": 109.51}, "sites": [["Cs", "2e", 0.2498, 0.25, 0.4368], ["Na", "2e", 0.2835, 0.25, 0.9511], ["Co", "2e", 0.7063, 0.25, 0.8232], ["Br", "2e", 0.8801, 0.25, 0.6409], ["Br", "2e", 0.9483, 0.25, 0.0687], ["Br", "4f", 0.4713, -0.0047, 0.7854]], "relaxed_in": "r²SCAN+U+rVV10 (U = 2.3 eV on Co)", "starting_structure": "a calculated one from the Alexandria database"}, "ground_state": {"method": "r²SCAN+U+rVV10", "program": "dft", "energy_above_hull_meV_per_atom": 36, "magnetic_order": "antiferromagnetic"}, "notes_on_the_results": {"notes": ["Every transition is moved up by 0.96 eV, which makes the least direct gap 4.20 eV, as in HSE06. That is also its band gap.", "The transition across r²SCAN+U+rVV10's least direct gap is forbidden or nearly so: its Kane energy 2|p|²/m is under 0.01 eV. The first transition at that point whose mean Kane energy is 1 eV or more lies 2.36 eV higher.", "The polarisations' onsets lie close together: their spread, from where one reaches 1 per μm to where all do, is 0.08 eV.", "Up to 11 eV, the mean ε₂, smoothed by 0.1 eV, has peaks of 0.98 at 5.0 eV, 2.9 at 7.5 eV and 4.2 at 9.7 eV."]}, "run_times": {"this_property": ["HSE06 single point with band energies (28 atoms, 9 k-points, bands at 7 k-points, spin-polarised): 69 s on 32 vCPUs (AMD EPYC).", "r²SCAN+U+rVV10 single point with independent-particle optics (28 atoms, 48 k-points, 24-point k-mesh for the optics, 303 bands, k·p interpolation between the k-points, spin-polarised): 3.8 min on 16 vCPUs (Intel Xeon).", "r²SCAN+U+rVV10 single point with independent-particle optics (28 atoms, 48 k-points, 1 k-point for the optics, 84 empty bands, spin-polarised): 4.5 min on 16 vCPUs (Intel Xeon).", "Together these used 2.8 vCPU-hours."]}}